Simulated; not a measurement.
{"formula": "Zn2VO4", "space_group": "Imma", "property": "band gap and magnetic moments under pressure", "method": {"name": "r²SCAN+U (U = 1 eV on V), from cells of slightly less and more volume with the shape and atoms relaxed, at 0 K", "program": "dft", "known_error": "In our tests of r²SCAN on nine mostly stiff crystals without moments, the gap's dE/d ln V was on average 1.0 eV from the measured one and its dE/dP 7 meV per GPa, though a soft crystal's error per GPa can be many times that, and those tests say nothing of a magnet's slopes."}, "notes": ["The remaining notes are on the crystal's structure and ground state.", "r²SCAN+U can choose the wrong magnetic order, or give one to a crystal that really has none.", "A U can give moments to a compound with one d electron that really has none, as it does the metal SrVO₃, and VO₂, whose ions really pair."], "caution": "Some of these results are doubtful; see the notes after them.", "structure": {"cell": {"a": 5.929, "b": 5.934, "c": 8.405}, "sites": [["Zn", "4a", 0, 0, 0], ["Zn", "4e", 0, 0.25, 0.6173], ["V", "4c", 0.25, 0.25, 0.25], ["O", "8h", 0, 0.0259, 0.2535], ["O", "8i", 0.2387, 0.25, 0.0271]], "relaxed_in": "r²SCAN+U (U = 1 eV on V)", "starting_structure": "a calculated one from the Materials Project"}, "values": {"gap_slope_with_pressure_meV_per_GPa": -3.2, "gap_slope_with_log_volume_eV": 0.57, "least_direct_gap_slope_with_log_volume_eV": 0.48, "log_moment_slope_with_log_volume": 0.35, "hydrostatic_bulk_modulus_GPa": 182}, "ground_state": {"method": "r²SCAN+U", "program": "dft", "energy_above_hull_meV_per_atom": 20, "band_gap_eV": 1.31, "magnetic_order": "antiferromagnetic"}, "notes_on_the_results": {"notes": ["With 2% less and more volume (steps of 0.02 in ln V), and the shape and atoms relaxed, in the same magnetic order, the pressure changes by +3.80 and −3.47 GPa, which is a bulk modulus of 182 GPa. Each 1% of volume changes a by 0.36%, b by 0.32% and c by 0.32%.", "The r²SCAN+U gap changes by −12 meV when squeezed and by +11 meV when stretched, so dE/d ln V is 0.57 eV and dE/dP is −3.2 meV per GPa.", "The least direct gap changes by −10 meV when squeezed and by +9 meV when stretched, so its dE/d ln V is 0.48 eV and its dE/dP is −2.6 meV per GPa.", "The integral of the spin density's size, which is 0.17 μB per atom, changes by −0.71% when squeezed and by +0.70% when stretched, so d ln m/d ln V is 0.35.", "A slope of under 1 eV in the volume is within the method's error, so even its sign is unsure."]}, "run_times": {"this_property": ["r²SCAN+U relaxation in a fixed cell, 7 runs (28 atoms, 147 k-points, spin-polarised): from 22 s (2 steps) to 46 s (4 steps) on 16 vCPUs (AMD EPYC), summing to 4.2 min.", "r²SCAN+U single point with band energies, 3 runs (28 atoms, 147 k-points, bands at 43 k-points, spin-polarised): 25 to 29 s each on 16 vCPUs (AMD EPYC), summing to 79 s.", "Together these used 88 vCPU-minutes."]}}